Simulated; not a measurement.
{"formula": "La3CuSnS7", "space_group": "P6_3", "property": "piezoelectric response", "method": {"name": "r²SCAN, from the Berry phases and stresses of strained cells, the Born charges and the vibrations at Γ, at 0 K", "program": "dft", "known_error": "In our tests of r²SCAN on three crystals like wurtzite, d₃₃ was 2 to 20% from the measured one, and a soft crystal's coefficients, or those whose electrons' and atoms' parts largely cancel, can be much further off."}, "notes": ["The coefficients are the independent ones of one domain, in Voigt's notation, with x along a and y in the plane of a and b. e is for a held strain, and d for a free crystal.", "The values leave out spin–orbit coupling.", "The remaining notes are on the crystal's structure and ground state.", "r²SCAN puts Cu's and Ag's filled d levels too high, so such a compound's gap is typically 0.6 to 1.1 eV too narrow, and can close."], "structure": {"cell": {"a": 10.334, "c": 6.137}, "sites": [["La", "6c", 0.1352, 0.3569, 0], ["Cu", "2a", 0, 0, 0.0492], ["Sn", "2b", "1/3", "2/3", 0.4246], ["S", "2b", "1/3", "2/3", 0.8091], ["S", "6c", 0.0917, 0.5743, 0.2602], ["S", "6c", 0.0962, 0.2489, 0.5345]], "relaxed_in": "r²SCAN", "starting_structure": "a calculated one from the Materials Project"}, "values": {"largest_longitudinal_e_C_per_m2": 1.48, "largest_longitudinal_d_pC_per_N": 64.3, "largest_shear_d_pC_per_N": 69.1, "size_of_hydrostatic_d_pC_per_N": 15.5, "largest_longitudinal_g_mV_m_per_N": 225, "largest_thickness_coupling_k2_percent": 17.8, "largest_shear_thickness_coupling_k2_percent": 22.4, "largest_clamped_film_e31f_C_per_m2": 1.64, "largest_harvesting_figure_GPa": 12.5, "e_C_per_m2": {"e14": 0.02, "e15": 0.13, "e31": 0.4, "e33": -1.48}, "d_pC_per_N": {"d14": 0.7, "d15": 4.0, "d31": 24.4, "d33": -64.3}, "elastic_constants_GPa": {"C11": 108, "C12": 34.5, "C13": 47.9, "C33": 59.5, "C44": 32.9}}, "ground_state": {"method": "r²SCAN", "program": "dft", "energy_above_hull_meV_per_atom": 0, "magnetic_order": "none"}, "notes_on_the_results": {"notes": ["The longitudinal e is largest in size along c, at −1.48 C/m². Of that, −0.09 comes from the electrons with the atoms held, and −1.39 from the atoms' shifts.", "A plate's most nearly longitudinal thickness vibration has a coupling k² of up to 17.8%, with the plate's normal along c. Along it, the static permittivity with the cell held is 19.3, and the stiffness against stretching is 59 GPa. A shear thickness vibration's k² is up to 22.4%, with the normal along any direction 33° from c. Its motion is along (x, y, z) = (0.72, 0.00, −0.70) if the normal lies between x and z, with an e of 0.87 C/m² in size and a stiffness at zero field of 16.5 GPa. The static permittivity along that normal is 18.0.", "In a film that its substrate holds in the plane, the transverse coefficient e₃₁,f, which is the charge on its faces for a stretch in the plane, is up to 1.64 C/m² in size, with the film's normal along any direction 19° from c. With that normal, e₃₁,f is +1.64 C/m² for a stretch along (x, y, z) = (−0.01, 1.00, 0.00) if the normal lies between x and z, against +1.17 for one across that. Of the +1.64, +0.08 comes from the electrons with the atoms held, and +1.56 from the atoms' shifts. The harvesting figure e₃₁,f²/ε is up to 12.5 GPa, with the normal along any direction 17° from c, where the film's relative permittivity is 24.2.", "In size, the largest longitudinal d is 64.3 pC/N, along c. The largest voltage coefficient g of a plate with electrodes on its faces, which is d over the free crystal's permittivity, both along its normal, is 225 mV m/N, along c. The largest shear coefficient of any cut is 69.1 pC/N in size, with the field along any direction 35° from c, and the shear in a plane that contains the field. The hydrostatic coefficient, which is the polarisation that an equal pressure on all sides gives, is 15.5 pC/N in size. For a field along the polar axis, in whichever sense gives the larger result, the least of the three principal strain coefficients is −24.4 pC/N."]}, "run_times": {"this_property": ["r²SCAN DFPT Γ-point phonons, permittivity and Born charges with their ground state (24 atoms, 45 k-points, further k-points of its own for the field's response): 3.3 min on 16 vCPUs (AMD EPYC).", "r²SCAN single point with Berry-phase polarisation, 3 runs (24 atoms, 36 k-points): 2.2 to 2.3 min each on 4 vCPUs (AMD EPYC), summing to 6.8 min.", "r²SCAN single point with Berry-phase polarisation, 2 runs (24 atoms, 36 k-points): 80 s to 2.0 min each on 16 vCPUs (AMD EPYC).", "Together these used 2.2 vCPU-hours."]}}